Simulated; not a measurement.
{"material": "amorphous Sn₆₅Zn₂₅Ga₁₀ oxide", "nominal_atomic_percent": {"Ga": 3.7, "O": 62.96, "Sn": 24.07, "Zn": 9.26}, "how_its_cells_were_made": "The learned potential PET-MAD-S 1.6 cooled 6 melts of about 100 atoms (starting temperature 3300 to 3600 K) at 72 to 79 K/ps, with its pressure corrected to DFT's, to 45% of their starting temperature, and then to 300 K in a few ps. VASP, in r²SCAN+rVV10 without spin, then relaxed each glass's atoms and volume at 0 K. Springs kept the hot anions from pairing. So fast a quench leaves more disorder than a real glass has, and the composition may really crystallise or unmix.", "cell": "Number 6 of 6. One cell's values scatter about the glass's.", "atoms_in_the_cell": {"Ga": 4, "O": 63, "Sn": 24, "Zn": 9}, "structure": {"method": "A learned potential's quench, last relaxed in r²SCAN+rVV10 by our DFT code.", "cubic_cell_side_angstrom": 10.764, "positions_angstrom": {"Ga": [[1.08, 2.32, 9.0], [7.99, 4.56, 5.44], [9.99, 1.19, 1.42], [1.53, 8.88, 3.66]], "O": [[0.16, 8.49, 9.83], [9.32, 2.31, 0.17], [10.23, 8.75, 6.68], [0.34, 10.11, 4.45], [7.92, 2.71, 5.32], [1.64, 5.9, 3.33], [5.16, 9.28, 8.11], [2.24, 2.51, 10.38], [7.98, 4.89, 0.45], [1.14, 5.34, 10.2], [2.66, 8.22, 8.39], [8.75, 9.09, 2.59], [8.24, 0.02, 4.97], [6.39, 5.16, 8.56], [6.52, 0.75, 7.03], [3.55, 4.96, 5.71], [6.75, 0.74, 9.94], [10.46, 1.49, 6.06], [3.63, 5.27, 8.63], [1.56, 3.38, 7.54], [1.06, 8.56, 1.88], [8.83, 4.83, 3.79], [2.24, 10.39, 7.27], [5.94, 6.81, 0.49], [3.05, 9.77, 2.93], [3.01, 10.29, 10.39], [8.18, 8.04, 0.23], [4.79, 7.29, 6.28], [2.96, 1.77, 5.58], [8.92, 5.27, 6.78], [4.48, 10.19, 5.46], [10.39, 3.53, 9.08], [7.51, 8.24, 5.6], [5.24, 9.44, 0.72], [9.54, 10.46, 0.44], [2.32, 8.09, 5.23], [7.73, 7.85, 8.39], [4.43, 1.26, 8.51], [6.01, 9.13, 3.4], [0.62, 4.86, 5.58], [7.45, 2.93, 2.31], [5.33, 3.23, 7.09], [8.2, 2.39, 8.32], [7.24, 6.88, 2.94], [8.72, 10.45, 7.93], [1.46, 2.94, 3.79], [4.49, 6.93, 3.31], [0.63, 6.51, 7.78], [3.83, 1.76, 2.13], [6.36, 5.42, 5.38], [9.42, 1.47, 3.13], [10.5, 7.54, 4.3], [0.2, 0.72, 8.9], [9.29, 5.99, 9.35], [5.54, 1.53, 4.44], [10.27, 6.39, 1.3], [2.91, 7.08, 0.46], [5.5, 4.48, 2.29], [0.38, 3.94, 1.51], [5.36, 3.15, 10.43], [6.29, 0.7, 2.18], [0.96, 1.05, 2.05], [3.08, 4.47, 1.24]], "Sn": [[10.0, 8.46, 1.01], [6.01, 7.35, 4.56], [2.08, 2.71, 1.66], [6.76, 8.44, 1.61], [8.45, 1.25, 6.61], [4.71, 10.71, 3.39], [4.9, 10.4, 9.74], [3.58, 8.94, 6.76], [10.62, 4.65, 7.46], [8.88, 0.8, 9.61], [2.27, 6.59, 9.25], [4.7, 1.3, 6.36], [7.48, 1.48, 3.71], [7.44, 4.98, 2.36], [2.19, 3.56, 5.62], [0.38, 1.3, 4.12], [6.19, 2.37, 8.74], [5.07, 5.29, 7.05], [5.57, 2.58, 1.57], [9.71, 7.78, 8.39], [7.3, 6.41, 9.81], [1.5, 5.87, 1.39], [9.11, 8.95, 4.59], [9.93, 4.56, 10.76]], "Zn": [[6.96, 9.32, 7.3], [3.12, 6.37, 4.46], [0.71, 7.3, 5.98], [3.57, 3.9, 10.02], [0.4, 10.55, 6.86], [1.61, 9.92, 9.16], [10.56, 5.59, 3.84], [4.5, 6.01, 1.56], [3.01, 9.04, 1.08]]}}, "density": {"method": "The volume that VASP's r²SCAN+rVV10 gave after the learned potential's quench.", "known_error": "It was 4% from the measured density (root mean square) in 45 oxide glasses and dense films.", "g_per_cm3": 6.29}, "thermal_conductivity": {"method": "Calculated by the harmonic theory of Allen and Feldman, in r²SCAN+rVV10 without spin, by our plane-wave PAW DFT code. That relaxed the cell's atoms again at its volume, to 0.003 eV/Å, and found its force constants by perturbation theory, at 500 eV and Γ. They were interpolated to 4×4×4 wavevectors, with the long-ranged forces of the Born charges. A mode's diffusivity sums its couplings to the others by the heat flux, and we gave that sum's delta function a Gaussian's standard deviation of 1.1 meV, which is four spacings of the lower half of the modes. The modes have Bose–Einstein statistics, and the structure is frozen at every temperature. Anharmonicity, the long free paths of sound waves, any electrons' heat and a film's interfaces are left out.", "known_error": "It usually reads low, and it failed its check on films. For about 55 bulk oxide glasses at room temperature, it gave a median 0.8 of the measured value, and 0.65 to 1.1 for eight in ten. About a quarter of those were measured as diffusivities, which we multiplied by our own heat capacities. For 19 oxide and nitride films the median was 0.8 too, but that range was 0.5 to 1.6, and it predicted the changes between one laboratory's films no better than assuming none. In–Zn and In–Ga–Zn oxides read 0.45 to 0.75, and no oxide of Hf or Zr could be checked. Other temperatures are nearly unchecked, and the cold values can be much lower still, as Si₃N₄'s was at 100 K.", "at_300_k_w_per_m_k": 0.794, "along_x_y_and_z_at_300_k_w_per_m_k": [0.787, 0.728, 0.868], "by_temperature_w_per_m_k": {"100 K": 0.434, "150 K": 0.576, "200 K": 0.676, "250 K": 0.745, "300 K": 0.794, "400 K": 0.855, "500 K": 0.888, "600 K": 0.908}}, "dielectric_response": {"method": "Perturbation theory in r²SCAN+rVV10 by our DFT code, on a shifted 2×2×2 mesh, with the ions' part from the harmonic modes at Γ. One soft mode can dominate that part in a cell.", "known_error": "These weren't themselves checked against measurements. In 356 oxide cells both constants were a median 2% above those of a method in VASP, whose static constant erred by about 25% against measured oxides. That one was 1.6 to 1.8 times too high for five of nine films with much La or Zr, and only 0.4 to 0.6 of the four highest measured constants, those of Nb₂O₅, SrTa₂O₆, LaLuO₃ and a bismuth borate.", "electronic_dielectric_constant": 4.26, "static_dielectric_constant": 15.0, "mean_born_charges_e": {"Ga": 2.97, "O": -2.05, "Sn": 4.05, "Zn": 2.23}}, "run_times": ["r²SCAN+rVV10 relaxation, perturbation theory with a field and Allen–Feldman sums in our DFT code (100 atoms): 664 s on 16 vCPUs (AMD EPYC)."]}